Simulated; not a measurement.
{"formula": "Sc3InS6", "space_group": "R3", "property": "dielectric response", "method": {"name": "r²SCAN perturbation theory, at 0 K", "program": "dft"}, "notes": ["The indices and the reflectance, at normal incidence, hold well below the gap and above the vibrations, and the polarisability is by Clausius and Mossotti's relation. A single permittivity is a mean over directions, and the single index and the reflectance follow from the mean electronic permittivity. The principal indices are listed lowest first, and the birefringence is their spread.", "Tensors have x along a and y in the plane of a and b, and a Born tensor is that of the atom at its site's listed position, with a row for each direction of the field. An element's sites are numbered in the structure's order.", "The listed frequencies are harmonic, at Γ and transverse, with each degenerate set given once. Stability away from Γ wasn't calculated.", "The static permittivity is for a cell that keeps its shape, so it leaves out any part from a piezoelectric strain.", "The remaining notes are on the crystal's structure and ground state.", "The gap in r²SCAN is typically 20 to 30% too narrow, by our tests."], "caution": "Some of these results are doubtful; see the notes after them.", "structure": {"cell": {"a": 6.495, "c": 17.626}, "sites": [["Sc", "3a", 0, 0, 0], ["Sc", "3a", 0, 0, 0.1958], ["Sc", "3a", 0, 0, 0.5049], ["In", "3a", 0, 0, 0.7017], ["S", "9b", 0.0015, 0.69, 0.5972], ["S", "9b", 0.0107, 0.3102, 0.0975]], "relaxed_in": "r²SCAN", "starting_structure": "a calculated one from the Alexandria database"}, "values": {"static_permittivity": 20.8, "electronic_permittivity": 7.56, "ionic_permittivity": 13.2, "refractive_index": 2.75, "principal_refractive_indices": [2.746, 2.746, 2.757], "birefringence": 0.011, "reflectance_below_the_gap": 0.218, "electronic_polarisability_Å3_per_formula_unit": 35.2, "static_permittivity_tensor": [[19.5, 0, 0], [0, 19.5, 0], [0, 0, 23.4]], "electronic_permittivity_tensor": [[7.54, 0, 0], [0, 7.54, 0], [0, 0, 7.6]], "born_charges_e": [{"site": "Sc1", "mean": 4.3, "tensor": [[4.26, 0.16, 0], [-0.16, 4.26, 0], [0, 0, 4.36]]}, {"site": "Sc2", "mean": 4.09, "tensor": [[4.15, -0.45, 0], [0.45, 4.15, 0], [0, 0, 3.98]]}, {"site": "Sc3", "mean": 4.24, "tensor": [[4.28, -0.1, 0], [0.1, 4.28, 0], [0, 0, 4.14]]}, {"site": "In", "mean": 3.91, "tensor": [[3.89, 0.26, 0], [-0.26, 3.89, 0], [0, 0, 3.96]]}, {"site": "S1", "mean": -2.78, "tensor": [[-2.74, 0.15, -0.98], [0.08, -2.88, -0.31], [-1.25, -0.46, -2.72]]}, {"site": "S2", "mean": -2.73, "tensor": [[-2.36, 0.14, -0.71], [0.13, -3.08, -0.51], [-0.77, -0.7, -2.76]]}], "infrared_active_frequencies_cm-1": [91, 112, 140, 140, 157, 167, 185, 214, 234, 253, 256, 265, 279, 285, 295, 319, 324, 347], "permittivity_that_each_adds": [0.78, 0.45, 0.04, 0.63, 0.68, 2.06, 0.83, 0.16, 0.59, 0.97, 1.51, 3.09, 0.66, 0.68, 0.0, 0.03, 0.08, 0.01], "other_optical_frequencies_cm-1": [], "highest_polar_longitudinal_frequency_cm-1": 392}, "ground_state": {"method": "r²SCAN", "program": "dft", "energy_above_hull_meV_per_atom": 45, "magnetic_order": "none"}, "notes_on_the_results": {"notes": ["The k-mesh may be coarse for the vibrations. It wasn't refined further, since a small error in their forces would change the static permittivity by under 4%.", "Of the 13.2 that the ions add to the mean permittivity, 3.09 comes from the vibration at 265 cm⁻¹ (kinetic energy 51% S and 49% Sc), 2.06 from that at 167 cm⁻¹ (70% S and 28% Sc) and 1.51 from that at 256 cm⁻¹ (73% S and 24% Sc). The lowest vibration that adds 0.1 or more is at 91 cm⁻¹ (57% In, 23% Sc and 21% S), and adds 0.78. The polar vibrations' mean frequency, weighted by what each adds and taken over inverse squares, is 181 cm⁻¹.", "The lowest optical vibration's kinetic energy is 57% In, 23% Sc and 21% S, and the highest one's 100% S."], "on_the_method": {"known_error": "In our tests against measurements, in r²SCAN, electronic permittivities over 5, in transition metals' compounds, were typically 16% too high (12 crystals), and static ones from 20 to 40 were 16% off (20, mostly measured at room temperature)."}}, "run_times": {"this_property": ["r²SCAN DFPT Γ-point phonons, permittivity and Born charges with their ground state (10 atoms, 81 k-points, further k-points of its own for the field's response): 5 s on one H100 GPU."]}}